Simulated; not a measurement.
{"title": "A matched pair for the selective deposition of HfO₂: Hf(OtBu)₄, with no inhibitor, on W(110) and on Si₃N₄", "precursor": "Hf(OtBu)₄ [tetrakis(tert-butoxo)hafnium]", "series": ["Selective deposition: each precursor, with no inhibitor, on two surfaces. The first is bare W(110), and the second is amorphous Si₃N₄ with 4.3 NH₂ and 4.3 NH per nm²"], "method": "Plane-wave PAW DFT, on periodic slabs. Learned potentials quenched any glass and proposed the poses and paths, and r²SCAN+rVV10 refined the lowest, so it gives the structures, bond lengths and charges. The other functionals' energies are single points on those structures, with hybrids only where the slab has a gap. A lower pose or path may exist, and only a few sorts of first reaction were searched.", "known_errors": "Such calculations failed our test of whether they predict a measured selectivity. A kinetic rule, which we fixed beforehand, turned their energies into a call of growth on one surface, on the other, or with no selectivity. It was right for 22 of 50 published cases (44%), where always saying “no selectivity” is right for 25. Of the 25 selective cases it got 6 and had 3 backwards, and it called 9 of the other 25 selective. Where all the functionals agreed it was right for 19 of 38. On 24 further cases it got 11, as does that same guess. This tests the slabs, the energies and that rule together, and says nothing of any one energy's accuracy. The simpler comparisons of rates that are given here weren't tested themselves, and neither they nor the methods' agreement should be read as a forecast of whether or where a film grows. Each surface is one small, ideal patch, which is taken to stay as it is. A rate is that of the most reactive site that was found, however scarce, so a face with few such sites can seem as reactive as one with many. Steps, grain boundaries, dirt, later reactions, the precursor's decomposition in the gas and the growth of nuclei are left out, so a ratio of first steps' rates isn't a film's selectivity. This method's transition states missed our check against measurements: r²SCAN+rVV10 put 18 of 19, mostly of small molecules on silicon and metals, lower against the gas than experiments do, and was off by 0.38 eV on average (76% of their mean size, or 3.7 decades in a rate at 250 °C), and rev-vdW-DF2 by 0.30 eV (59%). A second check judged r²SCAN+rVV10's mean errors by pass marks that we fixed beforehand. Its measurements are mostly of small molecules, and its desorptions mostly of weakly bound ones, near 200 K. The 55 free-energy barriers to desorption from metals were 22% off, mostly too high, which passes, but is no better than guessing one value for all (rev-vdW-DF2 was 30% off, mostly too low, and misses). Without Au and Ag r²SCAN+rVV10's error is 32%, which would miss. The 31 on bare oxides and graphite were 18% off, which passes (rev-vdW-DF2 was 29% off, and misses). The 20 prefactors of desorption were 1.5 decades off, mostly too high, which only just passes, but is no better than guessing one value for all. The 16 free-energy barriers to a first reaction on metals were 26% off, mostly too low, which misses (rev-vdW-DF2 was 26% off, mostly too low, and misses). The 14 free-energy barriers to a layer's decomposition on metals were 51% off, mostly too high, which misses, and is no better than guessing one value for all (rev-vdW-DF2 was 50% off, and misses). The worst was four times too high, in a perfect layer that left its fragments no free site, and 3 more layers gave no value. The 10 chances that a precursor reacts at a collision were 4.2 decades off, too high in 8, which misses, and is no better than guessing one value for all (rev-vdW-DF2 was 4.0 decades off, too high in 8, and misses). About half of those references are our estimates from the dose that saturates a face, whereas the calculation is for its best site. The 12 chances that H₂ or CH₄ reacts at a collision with a metal were 1.6 decades off, too high in 12, which passes (rev-vdW-DF2 was 1.0 decades off, too high in 10, and passes). The 43 full layers' densities were 27% off, which misses. On metals the outcome was right for 42 of 43 molecules that react on heating, and 18 of 27 that leave whole, which misses. Another 5 of its slowest cases hadn't ended. No rate was checked for a precursor of Mo, Ru or Hf, on a native oxide, or for any precursor on a layer. The Si₃N₄ slab isn't in its lowest form. The values here count from the slab as it was prepared, unless they say otherwise.", "definitions": "Energies are electronic ones, in eV, with no zero-point term. A binding energy, a top and a reaction energy count from the surface and the molecule apart, and are negative where they lie lower. A reaction's top is its highest saddle, or what stands in for one, and its products may lie higher still. Its barrier is that top above the whole molecule's bound state, as it's given. No barrier was searched between that state and the gas or a path's start, so the desorption barrier is taken as the binding's size. A reaction's values are those of the site where its path was followed, and its product may lie lower at another. A table of the fastest reaction's rates takes each method's own fastest at each temperature. A star marks what is bound to the surface, and ·H a molecule or ligand that has taken up a hydrogen.", "rates": {"about": "Rates are by transition-state theory, from each named method's energies on r²SCAN+rVV10's structures, with a value for each temperature. The spread is the range of the methods' logarithms. rev-vdW-DF2 and optB88-vdW are close kin, so their agreement shows little. Gases are ideal, with their translation, rigid rotation, symmetry number and spin. Calculated vibrations are r²SCAN+rVV10's harmonic ones, of the whole molecule and of the surface's light atoms that it engages. A small imaginary one counts as real, and any under 50 cm⁻¹ is raised to that. Estimated vibrations come from a rule of ours, which turns a gas's rigid motions into soft vibrations and is fitted to calculated ones, so their prefactors are only typical ones. On 919 calculated states, most of them outside that fit, it misses the free energy's thermal part by 12% on average (about 13-fold in a rate at 280 °C), and by far more with bulky ligands, so it's shifted to match a like calculated state where there is one. Every site is taken to cover 0.2 nm², to match the calculated one, to ignore its neighbours and to trap each molecule that strikes it while it's empty. Desorption follows from that by detailed balance. “At once” marks a constant over kT/h, about 10¹³ s⁻¹, where this theory fails and no spread is given. A reaction's rate is how fast an unreacted site is converted for good, if that were its only reaction. A product can fall back until its by-product leaves, or until a further step uses it up, which is assumed to take a second. Only the time that a site spends unreacted is counted, so a rate can exceed that step's. An H atom that splits off an arriving molecule on a metal is assumed not to return. The rate includes the wait for a molecule, so it can't exceed the collisions, and methods that all reach that limit may still differ on the barrier. Tunnelling, other conformers and a weakly bound molecule's free gliding are left out, so the spread isn't the whole error. These are single steps on an ideal face, and not rates of growth.", "celsius": [150, 250, 350], "pressures_Pa": {"precursor": 10}}, "surfaces": {"W(110)": {"is": "bare W(110)", "work_function_eV": {"r²SCAN+rVV10": 4.99}}, "Si₃N₄": {"is": "amorphous Si₃N₄ with 4.3 NH₂ and 4.3 NH per nm²", "note": "This is one patch of 1.2 nm² of one glass, whose sites differ from each other and from other patches'. Its top has tetrahedra that share an edge, which may be unusually reactive.", "slab's_band_edges_from_the_vacuum_eV": {"r²SCAN+rVV10": {"highest_filled": -4.53, "lowest_empty": -0.76}, "HSE06-D3(BJ)": {"highest_filled": -5.15, "lowest_empty": -0.75}}}}, "precursor_on_the_clean_surfaces": {"W(110)": {"cell": "1.48 nm², 84 atoms before the gas, 3×3 k-points and 540 eV", "whole_molecule": {"held_by": "4 bonds between its Hf and the face's W and 3 bonds between its O and the face's W", "shortest_distances_Å": {"its Hf to the face's W": 2.77, "its O to the face's W": 2.11}, "its_most_stretched_bond": "Hf–O, by 15%", "bader_charge_of_the_bound_molecule_e": -0.73, "binding_energy_eV": {"r²SCAN+rVV10": -3.39, "rev-vdW-DF2": -2.69, "optB88-vdW": -2.88, "spread": "0.70 eV (21%)"}, "vibrations": "calculated", "desorption": {"log10_prefactor_per_second_at_250_C": 24.3, "log10_rate_constant_per_second": {"r²SCAN+rVV10": [-16.8, -8.9, -3.6], "rev-vdW-DF2": [-8.4, -2.1, 2.1], "optB88-vdW": [-10.8, -4.0, 0.5], "spread": [8.4, 6.8, 5.7]}}}, "fastest_reaction_by_r²SCAN+rVV10_at_250_C": {"equation": "Hf(OtBu)₄ → C₁₆H₃₅HfO₄* + H*, by C–H scission", "sort": "scission of one of its C–H bonds", "lengths_at_its_top_Å": {"C–H, parting": 1.47}, "bader_charge_of_the_gas's_atoms_at_its_end_e": -1.64, "barrier_eV": {"r²SCAN+rVV10": 0.48, "rev-vdW-DF2": 0.46, "optB88-vdW": 0.53, "spread": "0.07 eV (15%)"}, "top_eV": {"r²SCAN+rVV10": -2.91, "rev-vdW-DF2": -2.23, "optB88-vdW": -2.36, "spread": "0.68 eV (23%)"}, "reaction_energy_eV": {"r²SCAN+rVV10": -4.15, "rev-vdW-DF2": -3.29, "optB88-vdW": -3.38, "spread": "0.86 eV (21%)"}, "vibrations": "calculated", "log10_prefactor_per_second_at_250_C": 13.2}, "log10_rate_of_the_fastest_reaction_per_site_per_second": {"r²SCAN+rVV10": [4.1, 4.0, 4.0], "rev-vdW-DF2": [4.1, 4.0, 4.0], "optB88-vdW": [4.1, 4.0, 4.0], "spread": [0.0, 0.0, 0.0]}, "other_reactions": [{"equation": "Hf(OtBu)₄ → Hf(OtBu)₃* + OtBu*", "doubts": ["Some of these results are doubtful; see the notes after them."], "r²SCAN+rVV10": {"top_eV": -2.91, "reaction_energy_eV": -3.65}, "notes_on_the_results": {"doubts": ["At 250 °C its product mostly falls back.", "On its path the molecule comes near its periodic image, so the values include that contact.", "Its reaction energy is that of a lower form of the product, to which no way was calculated."]}}]}, "Si₃N₄": {"cell": "2.33 nm², 210 atoms before the gas, 1×1 k-points and 540 eV", "whole_molecule": {"held_by": "2 bonds between its Hf and the face's N and 1 hydrogen bond between its O and the face's H", "shortest_distances_Å": {"its Hf to the face's N": 2.39, "its O to the face's H": 1.94}, "its_most_stretched_bond": "Hf–O, by 8%", "bader_charge_of_the_bound_molecule_e": -0.11, "binding_energy_eV": {"r²SCAN+rVV10": -1.5, "rev-vdW-DF2": -1.13, "optB88-vdW": -1.64, "HSE06-D3(BJ)": -1.54, "ωB97M-V": -1.7, "spread": "0.57 eV (38%)"}, "vibrations": "calculated", "desorption": {"log10_prefactor_per_second_at_250_C": 24.1, "log10_rate_constant_per_second": {"r²SCAN+rVV10": [7.4, 10.6, 12.7], "rev-vdW-DF2": [11.8, "at once", "at once"], "optB88-vdW": [5.6, 9.2, 11.6], "HSE06-D3(BJ)": [6.9, 10.2, 12.4], "ωB97M-V": [5.0, 8.6, 11.1], "spread": [6.8, null, null]}}}, "fastest_reaction_by_r²SCAN+rVV10_at_250_C": {"equation": "N–H* + Hf(OtBu)₄ → N–Hf(OtBu)₃* + tBuOH", "sort": "exchange of its OtBu with the face's N–H", "lengths_at_its_top_Å": {"N–H, parting": 1.28, "H–O, forming": 1.25, "Hf–N, forming": 2.27}, "barrier_eV": {"r²SCAN+rVV10": 0.52, "rev-vdW-DF2": 0.48, "optB88-vdW": 0.52, "HSE06-D3(BJ)": 0.53, "ωB97M-V": 0.63, "spread": "0.15 eV (29%)"}, "top_eV": {"r²SCAN+rVV10": -0.98, "rev-vdW-DF2": -0.64, "optB88-vdW": -1.12, "HSE06-D3(BJ)": -1.01, "ωB97M-V": -1.07, "spread": "0.48 eV (49%)"}, "reaction_energy_with_the_by_product_in_the_gas_eV": {"r²SCAN+rVV10": -0.61, "rev-vdW-DF2": -0.39, "optB88-vdW": -0.69, "HSE06-D3(BJ)": -0.77, "ωB97M-V": -0.72, "spread": "0.38 eV (62%)"}, "desorption_barrier_of_the_by_product_eV": {"r²SCAN+rVV10": 0.7, "rev-vdW-DF2": 0.57, "optB88-vdW": 0.77, "HSE06-D3(BJ)": 0.62, "ωB97M-V": 0.8, "spread": "0.23 eV (33%)"}, "vibrations": "calculated", "log10_prefactor_per_second_at_250_C": 13.2}, "log10_rate_of_the_fastest_reaction_per_site_per_second": {"r²SCAN+rVV10": [4.0, 2.7, 1.1], "rev-vdW-DF2": [1.0, -0.6, -1.6], "optB88-vdW": [4.1, 3.7, 2.2], "HSE06-D3(BJ)": [4.1, 3.0, 1.4], "ωB97M-V": [4.1, 3.5, 1.9], "spread": [3.1, 4.3, 3.8]}}}, "comparison": {"about": "These are calculated steps on ideal slabs, and no forecast of whether or where a film grows, even where the methods agree. A rule that we built on such steps called 22 of 50 published cases of selective deposition rightly (44%), where always saying “no selectivity” gets 25. What follows comes from the same states as the rates above. The precursor's uptake is how often an empty site gains it for at least a second. Where the bound molecule stays that long, every collision is assumed to count, less any that a calculated saddle before that state turns back. Otherwise it's the collisions times the chance of its likeliest reaction that leaves its central atom there. It has a range where a product can fall back or carry that atom off, or where the whole molecule, if it ignored its neighbours, would fill most sites but leaves within a second, as the further step that uses that state up takes a second or no time. Where r²SCAN+rVV10 has a by-product leave within that second, its calculated exit is the further step, and gives no range.", "log10_of_the_precursor's_uptake_on_W(110)_over_that_on_Si₃N₄": {"r²SCAN+rVV10": [0.0, 1.4, 2.8], "rev-vdW-DF2": [3.1, 4.6, 5.6], "optB88-vdW": [0.0, 0.3, 1.7], "spread": [3.1, 4.3, 3.9]}, "at_250_C": "By r²SCAN+rVV10, on W(110) the precursor binds by 3.4 eV and stays, and is assumed to be taken up at every collision, which is an upper limit, as any barrier on its way in is left out. On Si₃N₄ the precursor is taken up by reacting (N–H* + Hf(OtBu)₄ → N–Hf(OtBu)₃* + tBuOH), at about 10^3 s⁻¹. Its calculated uptake is at least tenfold faster on W(110) by r²SCAN+rVV10 and rev-vdW-DF2, but within tenfold on the two by optB88-vdW. It's over 1 s⁻¹ on both by r²SCAN+rVV10 and optB88-vdW."}, "run_times": {"about": "Measured hours of all the calculations that this pair draws on, most of which other records share. A card is a GPU.", "programs": ["dft", "dft", "PET-MAD-S 1.6.0", "simple-dftd3 1.7"], "r²SCAN+rVV10": {"core_hours": 1479.38}, "rev-vdW-DF2": {"core_hours": 50.75}, "optB88-vdW": {"core_hours": 58.29}, "HSE06-D3(BJ)": {"core_hours": 0.07, "card_hours": 0.04}, "ωB97M-V": {"core_hours": 0.14, "card_hours": 0.12}, "searches, and other runs": {"core_hours": 169.41, "card_hours": 0.06}}}